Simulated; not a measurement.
{"material": "amorphous Hf₀.₆Be₀.₄O₁.₆ on 4H-SiC", "family": "amorphous insulators on GaN and silicon carbide", "design": {"channel": "4H-SiC", "host": "Hf", "guest": "Be", "share": 0.4, "nitrogen": 0}, "what": "one cell of amorphous Hf₀.₆Be₀.₄O₁.₆", "formula": "Be17Hf26O69", "method": "Quenched from the melt with the learned potential PET-MAD, which also gave the vibrations, and relaxed with its cell in r²SCAN (our DFT code). The gap with vibrations is from one snapshot, so its difference from the gap at rest is noisy. A gap is at Γ. It passes over one filled level for every 20 anions, and up to as many empty ones that are spread over fewer than ten atoms. The optical permittivity is from r²SCAN in VASP.", "check_against_measurements": {"summary": "Barriers for holes were compared with 18 photoemission values from three groups, mostly of simple oxides on GaN. A change of insulator within one group's values was 0.63 eV off, against 1.03 eV for predicting no change, but among the metal oxides alone it was hardly better than predicting no change. Barriers for electrons failed the same check (1.6 eV off, no better than no change), and oxynitrides, the interface's own dipole and the other properties are unchecked.", "properties": {"barrier for holes": {"bar": "missed, with an error in a change of 0.63 eV, where 0.5 was allowed and predicting no change gives 1.03", "least_change_taken_as_resolved": "0.65 eV"}}, "failed": {"barrier for electrons": "an error in a change of 1.63 eV, against a bar of 0.50 and 1.60 for predicting no change"}}, "known_limit": "Against 12 measured cases on GaN and SiC, ten of this method's conduction edges were within about 0.8 eV, as often high as low. MgO's was about 3 eV too low, and that of an oxide of Al and Ti 1.5 eV too high. So a change in the barrier for electrons between insulators was no better than predicting none.", "caveats": ["By our own rule, a cell is partly crystallised if its cations' strongest Bragg peak is over half a perfect crystal's. Glassy ones have 0.15 to 0.4 of it, and some lie between.", "The hybrid's gaps of these glasses can miss those of real films by about 2 eV either way. Silica's is 9.9 eV against a measured 8.9 (Afanas'ev and Stesmans, 2000), and MgO's barriers on GaN are 2.3 eV for holes and 0.1 for electrons, against a measured 1.2 and 2.8 (Supardan and colleagues, 2019)."], "quench_ps": 14.1, "partly_crystallised": false, "density_g_cm3": 7.494, "optical_permittivity_zz": 3.767, "gap_ev": {"r2scan": 4.427, "hse06": 5.547, "dielectric_dependent_pbe0": 6.463, "dielectric_dependent_pbe0_with_vibrations": 6.232}, "cations": {"Be": {"anions_around": 3.824, "median_bond_angstrom": 1.626}, "Hf": {"anions_around": 6.385, "median_bond_angstrom": 2.106}}, "largest_force_left_ev_angstrom": 0.019, "structure_from_learned_potential": {"lattice_angstrom": [[10.961, 0.0, 0.0], [0.0, 10.961, 0.0], [0.0, 0.0, 10.961]], "sites_fractional": [["O", 0.0643, 0.0953, 0.8147], ["O", 0.9882, 0.9849, 0.3154], ["O", 0.4773, 0.597, 0.1119], ["Hf", 0.7992, 0.3546, 0.3561], ["O", 0.2853, 0.1521, 0.9473], ["Hf", 0.843, 0.3616, 0.6722], ["Hf", 0.28, 0.212, 0.1287], ["O", 0.7568, 0.9372, 0.1407], ["Hf", 0.8225, 0.9048, 0.3061], ["Hf", 0.1537, 0.4996, 0.7296], ["O", 0.5291, 0.4846, 0.5624], ["O", 0.4034, 0.2376, 0.2583], ["O", 0.5016, 0.8863, 0.0898], ["O", 0.1318, 0.8937, 0.1512], ["O", 0.9167, 0.2498, 0.5026], ["Hf", 0.2536, 0.7752, 0.7801], ["Be", 0.0634, 0.9488, 0.8427], ["Hf", 0.5402, 0.2999, 0.5905], ["O", 0.2736, 0.3875, 0.6542], ["Hf", 0.6264, 0.0346, 0.0466], ["O", 0.276, 0.6791, 0.3261], ["Be", 0.4155, 0.5235, 0.8485], ["Be", 0.1408, 0.806, 0.0387], ["Hf", 0.0369, 0.1589, 0.3876], ["O", 0.3891, 0.7823, 0.9167], ["O", 0.3385, 0.0313, 0.1331], ["O", 0.0121, 0.7083, 0.433], ["O", 0.2403, 0.745, 0.595], ["Be", 0.2566, 0.2818, 0.5475], ["O", 0.8486, 0.1796, 0.7302], ["O", 0.9122, 0.9219, 0.8782], ["O", 0.6829, 0.847, 0.9252], ["Be", 0.0554, 0.0097, 0.1756], ["O", 0.4275, 0.9143, 0.334], ["O", 0.1246, 0.1522, 0.2112], ["O", 0.4147, 0.3847, 0.8794], ["Hf", 0.0721, 0.8446, 0.5501], ["O", 0.4966, 0.8901, 0.5553], ["Be", 0.1215, 0.0713, 0.6801], ["O", 0.8898, 0.877, 0.6111], ["O", 0.8079, 0.4543, 0.1733], ["Be", 0.4069, 0.3388, 0.354], ["O", 0.1437, 0.2949, 0.4518], ["O", 0.699, 0.9837, 0.7008], ["O", 0.9433, 0.4594, 0.4091], ["Hf", 0.8149, 0.5022, 0.9984], ["Hf", 0.5104, 0.016, 0.7037], ["Be", 0.9894, 0.5798, 0.3593], ["Be", 0.4404, 0.9634, 0.2033], ["O", 0.5427, 0.5976, 0.8514], ["O", 0.1857, 0.8822, 0.4129], ["O", 0.7148, 0.6558, 0.0719], ["Hf", 0.1108, 0.767, 0.278], ["O", 0.6354, 0.3063, 0.2564], ["Be", 0.9942, 0.6554, 0.8936], ["Hf", 0.3142, 0.5573, 0.1881], ["O", 0.4705, 0.2025, 0.7449], ["O", 0.6459, 0.3689, 0.7462], ["O", 0.798, 0.5356, 0.6573], ["O", 0.907, 0.7747, 0.2164], ["O", 0.5185, 0.0268, 0.8944], ["O", 0.0605, 0.5886, 0.2354], ["O", 0.9941, 0.273, 0.0212], ["O", 0.4455, 0.4735, 0.3151], ["Hf", 0.3558, 0.7902, 0.4517], ["Be", 0.0707, 0.6063, 0.0915], ["O", 0.3907, 0.2934, 0.4841], ["O", 0.0853, 0.6682, 0.7845], ["O", 0.3532, 0.9409, 0.7562], ["O", 0.6793, 0.8406, 0.407], ["O", 0.9155, 0.2342, 0.2669], ["Hf", 0.2832, 0.258, 0.7968], ["O", 0.5235, 0.2004, 0.0611], ["Be", 0.0208, 0.3841, 0.9372], ["O", 0.572, 0.0638, 0.2344], ["Hf", 0.8421, 0.801, 0.0366], ["O", 0.7289, 0.154, 0.9489], ["O", 0.8804, 0.3865, 0.859], ["Hf", 0.6293, 0.5622, 0.6892], ["O", 0.3085, 0.5926, 0.7918], ["O", 0.208, 0.6753, 0.0891], ["O", 0.0077, 0.5221, 0.9905], ["Hf", 0.5466, 0.7266, 0.9923], ["Hf", 0.9156, 0.1397, 0.9155], ["O", 0.6729, 0.5214, 0.3603], ["O", 0.1429, 0.3729, 0.8564], ["Be", 0.0252, 0.373, 0.4969], ["O", 0.1783, 0.8859, 0.9244], ["Hf", 0.3547, 0.9658, 0.9608], ["O", 0.6476, 0.4199, 0.0035], ["O", 0.8469, 0.6731, 0.8762], ["O", 0.552, 0.1168, 0.5462], ["O", 0.6586, 0.7404, 0.6499], ["O", 0.2298, 0.1625, 0.6492], ["Hf", 0.8445, 0.064, 0.5914], ["Be", 0.5379, 0.5444, 0.4259], ["Hf", 0.574, 0.2871, 0.9056], ["Be", 0.5993, 0.7752, 0.517], ["O", 0.0335, 0.0481, 0.5509], ["Be", 0.5381, 0.2092, 0.2094], ["O", 0.2595, 0.3971, 0.1327], ["Hf", 0.5766, 0.9978, 0.4122], ["O", 0.0146, 0.7368, 0.0141], ["O", 0.0188, 0.4223, 0.6319], ["O", 0.504, 0.682, 0.4567], ["Hf", 0.6162, 0.4813, 0.1949], ["Be", 0.9856, 0.1992, 0.1422], ["O", 0.7094, 0.3173, 0.5215], ["O", 0.1203, 0.9092, 0.7126], ["Hf", 0.7854, 0.8282, 0.7578], ["O", 0.7664, 0.0539, 0.4256], ["O", 0.9601, 0.0624, 0.08]]}, "structure_after_r2scan": {"lattice_angstrom": [[10.937, -0.053, -0.007], [-0.053, 10.887, 0.076], [-0.007, 0.076, 10.976]], "sites_fractional": [["O", 0.0598, 0.0974, 0.8148], ["O", 0.9865, 0.9791, 0.3128], ["O", 0.4723, 0.5976, 0.112], ["Hf", 0.8003, 0.3523, 0.3493], ["O", 0.2867, 0.1551, 0.9451], ["Hf", 0.8434, 0.3605, 0.6664], ["Hf", 0.2757, 0.2134, 0.1259], ["O", 0.757, 0.9327, 0.1445], ["Hf", 0.8216, 0.8952, 0.3092], ["Hf", 0.1566, 0.5059, 0.719], ["O", 0.5326, 0.4855, 0.5623], ["O", 0.4018, 0.2392, 0.2535], ["O", 0.5008, 0.8883, 0.091], ["O", 0.1278, 0.8957, 0.1483], ["O", 0.9169, 0.2482, 0.4989], ["Hf", 0.2528, 0.7778, 0.7837], ["Be", 0.0588, 0.9495, 0.8449], ["Hf", 0.5408, 0.2998, 0.5881], ["O", 0.2761, 0.3903, 0.6479], ["Hf", 0.6307, 0.0345, 0.0486], ["O", 0.2745, 0.6861, 0.326], ["Be", 0.415, 0.5248, 0.8501], ["Be", 0.1409, 0.806, 0.0388], ["Hf", 0.037, 0.155, 0.387], ["O", 0.3898, 0.7849, 0.9168], ["O", 0.3375, 0.0329, 0.1333], ["O", 0.0081, 0.7084, 0.4335], ["O", 0.2348, 0.7411, 0.5978], ["Be", 0.256, 0.2815, 0.5446], ["O", 0.8465, 0.1794, 0.7264], ["O", 0.9143, 0.9081, 0.8765], ["O", 0.6834, 0.845, 0.9279], ["Be", 0.0504, 0.011, 0.1713], ["O", 0.4246, 0.9186, 0.3362], ["O", 0.1239, 0.1477, 0.2128], ["O", 0.4158, 0.3844, 0.8757], ["Hf", 0.0699, 0.8419, 0.5542], ["O", 0.4955, 0.8904, 0.5573], ["Be", 0.1192, 0.0696, 0.6805], ["O", 0.8882, 0.8723, 0.613], ["O", 0.8102, 0.453, 0.1727], ["Be", 0.4051, 0.3381, 0.3511], ["O", 0.1434, 0.2943, 0.4485], ["O", 0.6997, 0.9783, 0.7033], ["O", 0.9424, 0.4595, 0.4065], ["Hf", 0.8164, 0.4955, 0.9965], ["Hf", 0.512, 0.0162, 0.7052], ["Be", 0.9895, 0.5811, 0.3571], ["Be", 0.4412, 0.9672, 0.2046], ["O", 0.5423, 0.5987, 0.8536], ["O", 0.1831, 0.8866, 0.4175], ["O", 0.7101, 0.6497, 0.0771], ["Hf", 0.1093, 0.7741, 0.2815], ["O", 0.6338, 0.3091, 0.2552], ["Be", 0.9943, 0.6518, 0.8975], ["Hf", 0.3092, 0.5591, 0.192], ["O", 0.4676, 0.202, 0.7412], ["O", 0.6484, 0.364, 0.7443], ["O", 0.8021, 0.5371, 0.6729], ["O", 0.9051, 0.7677, 0.2176], ["O", 0.5221, 0.0297, 0.8941], ["O", 0.0669, 0.5909, 0.2369], ["O", 0.0165, 0.2791, 0.0282], ["O", 0.4416, 0.4753, 0.3172], ["Hf", 0.3529, 0.7928, 0.4543], ["Be", 0.0736, 0.6093, 0.0916], ["O", 0.3916, 0.2882, 0.4811], ["O", 0.082, 0.668, 0.7856], ["O", 0.3531, 0.9429, 0.7556], ["O", 0.6751, 0.8381, 0.4101], ["O", 0.9162, 0.2318, 0.265], ["Hf", 0.2819, 0.2601, 0.7923], ["O", 0.5256, 0.1986, 0.0607], ["Be", 0.0359, 0.3896, 0.9422], ["O", 0.5723, 0.0644, 0.2351], ["Hf", 0.8419, 0.7975, 0.0387], ["O", 0.7319, 0.1554, 0.9489], ["O", 0.8867, 0.3669, 0.8654], ["Hf", 0.6299, 0.5593, 0.694], ["O", 0.3094, 0.5945, 0.7914], ["O", 0.2118, 0.6774, 0.0842], ["O", 0.011, 0.5227, 0.9904], ["Hf", 0.5447, 0.7269, 0.9939], ["Hf", 0.9182, 0.1639, 0.9134], ["O", 0.6702, 0.5289, 0.3566], ["O", 0.1468, 0.3802, 0.8498], ["Be", 0.0235, 0.3695, 0.4932], ["O", 0.1784, 0.8883, 0.9251], ["Hf", 0.3559, 0.9687, 0.9627], ["O", 0.6484, 0.417, 0.0001], ["O", 0.8442, 0.6638, 0.8845], ["O", 0.5634, 0.1173, 0.548], ["O", 0.6561, 0.7368, 0.6499], ["O", 0.2263, 0.1632, 0.6469], ["Hf", 0.8418, 0.0604, 0.5917], ["Be", 0.5358, 0.5469, 0.425], ["Hf", 0.5732, 0.2837, 0.9039], ["Be", 0.5939, 0.7738, 0.5201], ["O", 0.0302, 0.0458, 0.5506], ["Be", 0.5371, 0.2105, 0.2075], ["O", 0.2561, 0.3985, 0.1341], ["Hf", 0.5778, 0.9981, 0.4129], ["O", 0.0147, 0.7353, 0.0164], ["O", 0.0196, 0.421, 0.6273], ["O", 0.498, 0.6826, 0.4569], ["Hf", 0.6165, 0.4895, 0.1933], ["Be", 0.9904, 0.1999, 0.1432], ["O", 0.7122, 0.3229, 0.5196], ["O", 0.1197, 0.9125, 0.714], ["Hf", 0.786, 0.8231, 0.7608], ["O", 0.7692, 0.0499, 0.4238], ["O", 0.9573, 0.0688, 0.075]]}, "run_times": ["r²SCAN and HSE06 on the channel's crystal in our DFT code (8 atoms): 8 s on 16 vCPUs (Intel Xeon).", "melt, quench and vibrations of the glass with PET-MAD, 6 runs (112 atoms): 1,056 to 1,323 s each on 4 vCPUs (Intel Xeon).", "r²SCAN relaxation of the glass in our DFT code, 6 runs (112 atoms): 329 to 565 s each on 16 vCPUs (Intel Xeon).", "levels of the glass in our DFT code, once with HSE06 and twice with dielectric-dependent PBE0, 6 runs (112 atoms): 555 to 1,049 s each on 16 vCPUs (Intel Xeon).", "melt and quench of the insulator on the channel with PET-MAD, 10 runs (284 atoms): 1,128 to 2,516 s each on 16 vCPUs (AMD EPYC).", "r²SCAN relaxation of the stack in our DFT code, 10 runs (380 atoms): 295 to 687 s each on 16 vCPUs (Intel Xeon)."]}